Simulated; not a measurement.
{"formula": "La2Mg4IrAg", "space_group": "Amm2", "property": "optical response and colour of a metal", "method": {"name": "r²SCAN", "program": "dft", "known_error": "In our tests on 21 metals, its reflectance near 633 nm missed the measured one by 4 percentage points in the median, but by 19 to 28 in copper, TiN and AuAl₂, and in an earlier test by 38 in VN."}, "notes": ["The spectrum is that of independent particles, without local fields or spin–orbit coupling. The free electrons' damping isn't calculated, but taken as 0.1 eV. The transitions between bands are smeared by 0.1 eV, and their lifetimes, which would smooth peaks and dips, are left out.", "A reflectance is a flat surface's at normal incidence, and the colour is that of its mirror reflection in daylight. They and ε are means over polarisations. The film is free-standing and has that mean ε, and the sunlight is AM1.5G. The sphere is far smaller than the wavelength, and a value for a range is a mean over photon energy.", "r²SCAN misplaces the f levels of La, so the transitions from or to them are unreliable.", "The lowest plasmon is taken as the first energy at which ε₁ rises through zero with an ε₂ under 2, or under 5 if that zero is sharp. The strongest peak of energy loss can lie far higher. Over 8 eV ε₁ often grazes zero, so the plasmon can be many eV wide, and another zero could have counted. Its energy hasn't been tested against measurement."], "structure": {"cell": {"a": 8.39, "b": 4.378, "c": 10.465}, "sites": [["La", "2a", 0, 0, 0], ["La", "2b", 0.5, 0, 0.1194], ["Mg", "4c", 0.1863, 0, 0.7156], ["Mg", "4c", 0.2937, 0, 0.4058], ["Ir", "2a", 0, 0, 0.2802], ["Ag", "2b", 0.5, 0, 0.8328]], "relaxed_in": "r²SCAN", "starting_structure": "a calculated one from the Open Quantum Materials Database"}, "values": {"unscreened_plasma_energy_of_free_electrons_eV": 2.91, "least_unscreened_plasma_energy_over_polarisations_eV": 1.88, "polarisation_of_plasmon_and_onset": "along b", "lowest_plasmon_eV": 11.26, "interband_onset_eV": null, "reflectance_percent": {"450 nm": 57, "550 nm": 58, "633 nm": 60, "650 nm": 60}, "permittivity_at_633_nm": {"ε1": -5.7, "ε2": 21}, "interband_ε2": {"0.5 eV": 63, "0.75 eV": 42, "1 eV": 31, "1.25 eV": 27, "1.5 eV": 26, "2 eV": 20, "3 eV": 11, "5 eV": 5.0}, "plasmonic_quality_−ε1/ε2_at_633_nm": 0.27, "colour_CIELAB": {"L*": 81, "a*": 1, "b*": 2, "C*": 2}, "sunlight_absorbed_by_an_opaque_piece_percent": 40, "daylight_through_a_10_nm_film_percent": 25, "width_of_hyperbolic_range_eV": 0.0, "absorption_of_a_small_sphere_in_water_um2_per_um3": {"400 to 700 nm": 19, "700 to 1350 nm": 5.3}, "mean_interband_ε2_from_800_to_2500_nm": 35}, "ground_state": {"method": "r²SCAN", "program": "dft", "energy_above_hull_meV_per_atom": 9, "magnetic_order": "none"}, "notes_on_the_results": {"notes": ["The free electrons' plasma energy is 2.91 eV (2.5 along a, 4.0 along b and 1.9 along c). The plasmon is given for light polarised along b, where the crystal conducts best. With the transitions between bands, the lowest plasmon lies at 11.26 eV, where that polarisation's ε₁ rises through zero and ε₂, with the free electrons' part, is 0.75.", "For light polarised along b, the ε₂ of the transitions between bands is already over 1 at 0.3 eV, the lowest energy that is looked at, so no onset is given. A clear window, in which it stays under 1 just above the plasmon, is looked for only where the plasmon lies under 5 eV.", "At 633 nm, depending on the polarisation, it reflects 59% along a, 63% along b and 59% along c, a contrast of 4 points.", "The absorption of a small sphere of it in water has no strong, clear peak between 0.5 and 5 eV, but rises to 98 μm² per μm³ by 5 eV. The sphere's plasmon needs ε₁ near −3.5 and a small ε₂.", "From 0.86 eV to 1.66 eV, ε₁ is negative for one polarisation and positive for another, and that is the widest of several such stretches. But to count as hyperbolic it has to be larger in size than ε₂ in both, and no such range is 0.05 eV wide. Within that stretch it comes nearest at 1.24 eV, where ε is −4.8 + 27i along a, −6.6 + 26i along b and 7.3 + 29i along c."]}, "run_times": {"this_property": ["r²SCAN single point with independent-particle optics (8 atoms, 400 k-points, 200-point k-mesh for the optics, 133 bands, k·p interpolation between the k-points): 2.3 min on 4 vCPUs (AMD EPYC)."]}}